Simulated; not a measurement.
{"formula": "Fe7Co", "space_group": "P4/mmm", "property": "surface energy and work function", "of": {"face": "(1 0 1)", "terminations": ["2 Fe, with 2 Fe at 0.82 Å and FeCo at 1.65 Å beneath it as cut", "2 Fe, with FeCo at 0.82 Å beneath it as cut"]}, "method": {"name": "r²SCAN on a slab", "program": "dft", "known_error": "In our r²SCAN tests on four faces of Fe and Ni, work functions were 0.25 to 1.0 eV too low, and Fe's mean surface energy matched measurement; other magnets' are untested."}, "notes": ["The slab was started in the crystal's magnetic order, and no other was tried at the face.", "The surface stress is rough: in our test on one face of a metal, it went from 0.8 to 1.9 N/m with the mesh and the thickness.", "The moments are sizes, for each element's outermost atoms, however deep those lie. Each is within a sphere whose radius is about 0.4 of its atom's shortest bond, so a change in that bond at the face changes the value by that alone.", "The cut breaks 67.5 Fe–Fe (2.45 to 2.92 Å) and 17.8 Fe–Co (2.45 to 2.87 Å) bonds per nm², for the two new faces together.", "The slab's two sides differ, so its energy and stress are their means, and any pair of numbers is in the order of the terminations.", "The slab is bare and stoichiometric. A learned potential (PET-OMat) chose its cut and starting positions, from which r²SCAN relaxed it, with its middle held. A reconstruction may have been missed, and no other thickness was tried.", "The remaining notes are on the crystal's structure and ground state.", "r²SCAN puts the magnetic metals Cr, Fe and Co too low in energy beside many of their compounds, so one that has been made can seem unstable, most of all where that element is among its competing phases.", "r²SCAN can give a metal moments that are too large, or that the real one lacks, and can choose the wrong order."], "structure": {"cell": {"a": 4.017, "c": 5.747}, "sites": [["Fe", "1a", 0, 0, 0], ["Fe", "1b", 0, 0, 0.5], ["Fe", "1c", 0.5, 0.5, 0], ["Fe", "4i", 0, 0.5, 0.2544], ["Co", "1d", 0.5, 0.5, 0.5]], "relaxed_in": "r²SCAN", "starting_structure": "a calculated one from the Alexandria database", "slab": {"atoms": 32, "thickness_A": 13.2, "surface_cell": {"a": 4.02, "b": 7.01, "gamma": 90.0}}}, "values": {"mean_surface_energy_J_per_m2": 2.81, "work_function_eV": [3.66, 3.87], "mean_tensile_surface_stress_averaged_over_directions_N_per_m": 1.1, "outer_atoms_move_out_from_slab_middle_A": [{"Fe": -0.1}, {"Fe": -0.13}], "moment_within_spheres_of_topmost_atoms_μB": [{"Fe": 3.05, "Co": 1.96}, {"Fe": 3.07, "Co": 1.83}], "their_moment_within_spheres_in_the_crystal_μB": [{"Fe": 2.71, "Co": 1.93}, {"Fe": 2.83, "Co": 1.93}]}, "ground_state": {"method": "r²SCAN", "program": "dft", "energy_above_hull_meV_per_atom": 7, "magnetic_order": "ferromagnetic"}, "notes_on_the_results": {"notes": ["Another cut of this face gives 2.77 J/m², as the mean of its two sides.", "Another cut of this face gives 2.75 J/m²."]}, "run_times": {"this_property": ["The learned potential PET-OMat, first guess at the structure, which DFT may not use (8 atoms): 8 s on 4 vCPUs (AMD EPYC).", "The learned potential PET-OMat, screening and relaxations of candidate slabs, 3 runs (at most 96 atoms): from 27 s (1 face) to 2.5 min (13 faces) on 16 vCPUs (AMD EPYC), summing to 3.7 min.", "r²SCAN relaxation in a fixed cell, 5 runs (spin-polarised, cell with vacuum): from 28 s (16 atoms, 81 k-points, 5 steps) to 8.0 min (64 atoms, 30 k-points, 5 steps) on 16 vCPUs (AMD EPYC), summing to 16 min.", "r²SCAN single point, 10 runs (spin-polarised): from 18 s (8 atoms, 2,352 k-points) to 6.7 min (64 atoms, 56 k-points, cell with vacuum) on 16 vCPUs (AMD EPYC), summing to 21 min.", "Together these used 11 vCPU-hours.", "These runs were for 5 cuts of its faces together."]}}